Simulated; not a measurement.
{"subject": "a clean grain boundary", "material": "W (bcc)", "boundary": "Σ97 (978)[11-2] symmetric tilt boundary", "method": "Plane-wave PAW DFT in our DFT code, at 0 K, without vibrations or spin–orbit coupling. The cell is a periodic bicrystal of 110 atoms, with two equivalent boundaries about 13 Å apart. r²SCAN relaxed its atoms (to 0.01 eV/Å, from a shaken start in place of the program's test for saddles) and its third vector, with the other two held at r²SCAN's bulk lattice. The boundary's energy is the bicrystal's excess over the perfect crystal, on the same k-points in the plane. The work of separation is the energy to part one boundary into two faces in the same repeat, so it has no plastic work and no larger reconstruction. The faces are as the cut leaves them, and may keep part of the boundary. r²SCAN relaxed the faces on a coarser mesh, and their energy is on the bicrystal's. The values in PBEsol and RPBE are single points on r²SCAN's structures, scaled evenly to each method's own bulk volume. The bicrystal's mesh has 50 k-points, a Gaussian smearing of 0.15 eV is extrapolated to none, and the smooth cutoff's middle is 450 eV in r²SCAN, 450 eV in PBEsol and 450 eV in RPBE. The search for lower electronic states was on for these energies.", "search": "Potentials only proposed the structures. 1,547 trials, many with annealing, varied the grains' slide and the boundary's number of atoms, in repeats of up to 2 coincidence cells. Most ran on the learned potential NEP89, and the learned potential PET-MAD ranked the best. The first two searches, which were independent, ended on the same energy. r²SCAN relaxed 4 candidates, and this is the lowest that ended soundly, or the simplest within 0.003 J/m² plus 0.7% of it. The cut is the weakest that the potential found among 92 flat and wavy ones, with the two weakest compared in r²SCAN.", "lab_check": "This sort missed its lab check, of clean boundaries in metals. The median of three of our higher-energy boundaries stood for a polycrystal. The energies were measured hot, and ours are at 0 K. Works of separation are unchecked.", "our_tests": "These are of samples from all our crystals. Of 62 boundaries searched again, about three times as long and from other seeds, 4 fell by 3 to 5% in energy and no other by over 1%. In 30, grains 1.7 times as thick changed the energy by 1.3% on average (at most 6.5%), and the excess volume by 0.03 Å (10% of its mean). Relaxing 13 again, with no symmetry and the program's own tolerances and test for saddles, left 12 within 0.5%, while one grain of the other transformed. On six, VASP's r²SCAN was within 3% of our DFT code's in the work of separation, and in the energy within 4%, or 0.003 J/m² for a twin of 0.02.", "geometry": {"relation": "The upper grain is the lower one turned by 180° about the boundary's normal.", "disorientation_deg": 60.7, "lower_grain's_directions": {"x": "[11-2]", "y": "[-11 13 1]"}, "r²SCAN_lattice_constants_A": [3.169, 3.169, 3.169], "in_series": ["symmetric tilt about [11-2], at 168.3° (the tilt angle, which is 0° on (1-10))"]}, "boundary_energy_J_m2": {"r²SCAN": 2.746, "PBEsol": 2.62, "RPBE": 2.434}, "work_of_separation_J_m2": {"r²SCAN": 5.05, "PBEsol": 5.28, "RPBE": 4.39}, "agreement": "The methods agree on the sign of the boundary's energy, and span 11% of r²SCAN's value. The methods agree on the sign of the work of separation, and span 18% of r²SCAN's value.", "r²SCAN_plain_faces": {"about": "r²SCAN relaxed the perfect crystal's slab, 14 Å thick or more and in its smallest repeat, at the flat cut on this plane that the potential found weakest. Where the grains' planes differ, it's the mean of their two slabs. The work to those faces is the work of that cleaving less the boundary's energy.", "work_of_cleaving_the_perfect_crystal_J_m2": 7.84, "work_of_separation_to_those_faces_J_m2": 5.09}, "r²SCAN_form": {"about": "A bond joins atoms within 3.83 Å. An atom is disturbed if its nearest shells, of twelve or more atoms, lie, as a root mean square, over a tenth of the shortest bond from their places in either grain. A hole's radius is the distance from its middle to the nearest nucleus. Counts are for one boundary.", "excess_volume_A3_per_A2": 0.31, "repeat_in_coincidence_cells": 1, "repeat's_area_A2": 69.9, "the_boundary's_plane_is": "no mirror or glide plane", "disturbed_atoms_per_nm2": 30.0, "net_bonds_missing_per_nm2": 15.7, "bonds_cut_in_separation_per_nm2": 52.9, "shortest_distances_A": {"bicrystal": {"W–W": 2.43}, "bulk": {"W–W": 2.74}}, "roomiest_hole's_radius_A": {"bicrystal": 2.22, "bulk": 1.77}}, "r²SCAN_sites": {"about": "The 12 most disturbed of the boundary's unlike sites, and then the bulk's.", "columns": ["element", "height_over_the_boundary_A", "in_each_repeat", "bonds", "shortest_bond_A", "mean_bond_A", "voronoi_volume_A3", "bader_charge_e"], "rows": [["W", -0.4, 1, 11, 2.43, 2.79, 15.4, -0.24], ["W", -0.55, 1, 13, 2.69, 2.95, 17.5, 0.07], ["W", -0.5, 1, 12, 2.57, 2.87, 16.3, -0.12], ["W", 0.68, 1, 12, 2.43, 2.87, 15.3, -0.23], ["W", -1.74, 1, 11, 2.43, 2.79, 15.5, -0.21], ["W", 0.83, 1, 13, 2.71, 2.96, 17.6, 0.03], ["W", 0.75, 1, 12, 2.58, 2.88, 16.4, -0.1], ["W", -0.57, 1, 15, 2.7, 3.07, 18.5, 0.18], ["W", 2.0, 1, 12, 2.43, 2.84, 15.3, -0.15], ["W", -1.82, 1, 12, 2.58, 2.86, 16.0, -0.12], ["W", -0.86, 1, 15, 2.66, 3.1, 18.5, 0.11], ["W", -1.16, 1, 13, 2.68, 2.99, 17.9, -0.02], ["W", "bulk", null, 14, 2.74, 2.93, 15.9, 0.0]]}, "r²SCAN_other_forms": [{"repeat_in_coincidence_cells": 1, "boundary_energy_J_m2": 2.795, "excess_volume_A3_per_A2": 0.3}, {"repeat_in_coincidence_cells": 1, "boundary_energy_J_m2": 2.84, "excess_volume_A3_per_A2": 0.31}], "r²SCAN_structure": {"about": "The relaxed bicrystal, in Cartesian Å. One boundary lies at z = 12.82, and the other at about 0.", "cell": [[7.762, 0.0, 0.0], [2.587, 9.01, 0.0], [0.0, 0.0, 25.648]], "atoms": ["W 1.22 3.98 0.68", "W 5.07 1.76 0.75", "W 3.84 8.51 0.83", "W 7.65 6.28 0.94", "W 3.88 4.13 1.20", "W 7.69 1.77 1.47", "W 6.33 8.69 2.00", "W 2.49 6.44 2.05", "W 6.36 4.20 2.20", "W 2.48 1.98 2.46", "W 8.97 8.74 2.64", "W 5.08 6.48 2.91", "W 8.96 4.28 3.19", "W 5.08 2.07 3.37", "W 3.77 8.83 3.59", "W 7.66 6.62 3.80", "W 3.79 4.38 4.04", "W 7.66 2.14 4.26", "W 6.36 8.94 4.56", "W 2.48 6.70 4.73", "W 6.37 4.47 4.95", "W 2.49 2.25 5.19", "W 6.37 0.02 5.41", "W 5.07 6.79 5.63", "W 8.95 4.57 5.87", "W 5.07 2.35 6.10", "W 1.18 0.11 6.32", "W 7.66 6.89 6.55", "W 3.78 4.66 6.78", "W 7.66 2.43 7.00", "W 3.78 0.21 7.24", "W 2.49 6.99 7.47", "W 6.36 4.75 7.70", "W 2.49 2.52 7.94", "W 6.36 0.30 8.15", "W 5.08 7.07 8.36", "W 8.96 4.84 8.54", "W 5.08 2.63 8.85", "W 1.18 0.39 9.06", "W 7.65 7.17 9.29", "W 3.79 4.93 9.53", "W 7.67 2.69 9.72", "W 3.78 0.48 9.92", "W 2.48 7.29 10.18", "W 6.33 5.04 10.47", "W 2.50 2.80 10.70", "W 6.39 0.56 10.88", "W 5.06 7.36 11.00", "W 8.95 5.15 11.08", "W 5.09 2.92 11.66", "W 1.14 0.56 11.96", "W 7.78 7.40 12.26", "W 3.82 5.20 12.27", "W 7.71 2.91 12.33", "W 3.80 0.69 12.43", "W 9.12 5.03 13.50", "W 5.28 7.25 13.57", "W 6.51 0.50 13.65", "W 2.70 2.73 13.77", "W 6.47 4.88 14.02", "W 2.66 7.24 14.29", "W 4.02 0.32 14.82", "W 7.86 2.57 14.87", "W 3.99 4.81 15.02", "W 7.87 7.03 15.28", "W 1.38 0.27 15.46", "W 5.27 2.53 15.73", "W 1.39 4.73 16.01", "W 5.27 6.94 16.20", "W 6.58 0.18 16.41", "W 2.69 2.39 16.63", "W 6.56 4.63 16.86", "W 2.69 6.87 17.08", "W 3.99 0.07 17.39", "W 7.87 2.31 17.55", "W 3.98 4.54 17.78", "W 7.86 6.76 18.01", "W 3.98 8.99 18.23", "W 5.28 2.22 18.46", "W 1.40 4.44 18.69", "W 5.27 6.66 18.93", "W 9.17 8.90 19.15", "W 2.69 2.12 19.38", "W 6.57 4.35 19.61", "W 2.69 6.58 19.83", "W 6.57 8.80 20.06", "W 7.86 2.02 20.29", "W 3.99 4.26 20.52", "W 7.86 6.49 20.76", "W 3.99 8.71 20.97", "W 5.27 1.94 21.18", "W 1.39 4.17 21.37", "W 5.27 6.38 21.68", "W 9.17 8.62 21.88", "W 2.70 1.84 22.12", "W 6.56 4.08 22.35", "W 2.68 6.32 22.55", "W 6.57 8.53 22.74", "W 7.87 1.72 23.01", "W 4.02 3.97 23.30", "W 7.85 6.21 23.52", "W 3.96 8.45 23.71", "W 5.29 1.65 23.83", "W 1.40 3.86 23.91", "W 5.26 6.09 24.48", "W 9.21 8.45 24.79", "W 2.57 1.61 25.08", "W 6.53 3.81 25.10", "W 2.64 6.10 25.15", "W 6.55 8.32 25.25"]}, "run_times": ["search for the boundary's low forms, on the learned potential NEP89 (in LAMMPS) and the learned potential PET-MAD, 2 runs: 456 to 600 s each on 16 vCPUs (AMD EPYC, Intel Xeon).", "r²SCAN relaxation of the bulk, in our DFT code (1 atoms): 18 s on 16 vCPUs (AMD EPYC).", "r²SCAN relaxation of one form of the boundary, with single points of it and of the perfect crystal, in our DFT code, 3 runs (110 atoms): 974 to 1,952 s each on 16 vCPUs (Intel Xeon).", "r²SCAN relaxation of one form of the boundary, with single points of it and of the perfect crystal, in our DFT code (216 atoms): 536 s on 32 vCPUs (AMD EPYC).", "r²SCAN single points of the bicrystal and the perfect crystal, in our DFT code, 3 runs (110 atoms): 1,088 to 2,292 s each on 32 vCPUs (AMD EPYC, AMD EPYC 9755).", "search for the weakest cut, on the learned potential PET-MAD (110 atoms): 187 s on 16 vCPUs (AMD EPYC).", "r²SCAN relaxation and single point of the cleaved cell, in our DFT code, 2 runs (110 atoms): 1,448 to 2,256 s each on 32 vCPUs (AMD EPYC).", "PBEsol relaxation of the bulk, in our DFT code (1 atoms): 13 s on 16 vCPUs (AMD EPYC).", "PBEsol single points of the bicrystal and the perfect crystal, in our DFT code, in which at least one calculation stopped for want of memory: 1,395 s on 16 vCPUs (Intel Xeon).", "PBEsol single points of the bicrystal and the perfect crystal, in our DFT code (110 atoms): 1,224 s on 32 vCPUs (AMD EPYC 9755).", "PBEsol single point of the cleaved cell, in our DFT code (110 atoms): 1,022 s on 32 vCPUs (AMD EPYC 9755).", "RPBE relaxation of the bulk, in our DFT code (1 atoms): 14 s on 16 vCPUs (AMD EPYC).", "RPBE single points of the bicrystal and the perfect crystal, in our DFT code, in which at least one calculation stopped for want of memory: 990 s on 16 vCPUs (Intel Xeon).", "RPBE single points of the bicrystal and the perfect crystal, in our DFT code (110 atoms): 1,523 s on 32 vCPUs (AMD EPYC 9755).", "RPBE single point of the cleaved cell, in our DFT code (110 atoms): 841 s on 32 vCPUs (AMD EPYC 9755).", "search for the perfect crystal's weakest flat cut, on the learned potential PET-MAD (62 atoms): 28 s on 8 vCPUs (AMD EPYC).", "r²SCAN relaxation and single point of the cleaved cell, in our DFT code (62 atoms): 2,979 s on 16 vCPUs (Intel Xeon)."]}